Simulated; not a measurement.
{"formula": "Sc2TiO5", "space_group": "Cmcm", "property": "large polarons", "method": {"name": "r²SCAN, by Fröhlich's model and Feynman's solution of it, from the band masses, the Born charges and the vibrations at Γ", "program": "dft", "known_error": "In our tests on six simple semiconductors and halides, the electrons' coupling lay within 20% of the value that follows from measurements in five (listed by Devreese, arXiv:cond-mat/0004497) and was half of it in CuCl (whose measured phonon we took from memory), and holes, edges of d or f bands and compounds of Pb, Bi or Po weren't tested."}, "notes": ["Masses are in electron masses, at the polar phonons' energy from each band edge, and α is the Fröhlich coupling. The model leaves out short-range forces, which can trap a carrier whatever its α.", "Here k is in the reciprocal vectors of the cell that is given.", "The remaining notes are on the crystal's structure and ground state.", "In a wide-gap oxide of Ti, V, Nb, Ta, Mo or W, the gap in r²SCAN is typically 0 to 15% below the measured edge of absorption, by our tests."], "caution": "The crystal's structure or ground state is in some doubt; see the notes after the results.", "values": {"electron_frohlich_coupling": null, "electron_polaron_binding_meV": null, "electron_polaron_mass_m_e": null, "hole_frohlich_coupling": 2.94, "hole_polaron_binding_meV": 253, "hole_polaron_mass_m_e": 3.0, "mean_longitudinal_polar_phonon_meV": 83}, "structure": {"cell": {"a": 3.872, "b": 10.256, "c": 10.063}, "sites": [["Sc", "8f", 0, 0.142, 0.0649], ["Ti", "4c", 0, 0.8222, 0.25], ["O", "4c", 0, 0.2634, 0.25], ["O", "8f", 0, 0.0488, 0.6205], ["O", "8f", 0, 0.2993, 0.5838]], "relaxed_in": "r²SCAN", "starting_structure": "a calculated one from the Open Quantum Materials Database"}, "ground_state": {"method": "r²SCAN", "program": "dft", "energy_above_hull_meV_per_atom": 7, "magnetic_order": "none"}, "notes_on_the_results": {"notes": ["ε∞ is 4.44 and ε₀ is 21.4, and 1/ε∞ − 1/ε₀, as a mean over directions, is 0.177. The longitudinal polar modes that screen most lie between 68 and 104 meV.", "Electrons, at a point near k = (0, 0.11, 0): their bands are flat in some direction, so they have no mass, and the model doesn't apply.", "Holes, at a point near k = (0.29, 0, 0): the conductivity mass is 1.5, and α uses ⟨√m⟩² = 1.6. Summed over the polar modes, α is 2.94, and with a mean phonon of 83 meV the length √(ħ/2mω) is 5.3 Å. That is only a few atomic spacings, so the model's values are rough, and the carrier may well trap itself and hop. The polaron is bound by 253 meV, and its mass is 3.0.", "The remaining notes are on the crystal's structure and ground state.", "The crystal lies 7 meV per atom above another structure of this formula, one from the Materials Project in space group Cmc2_1."]}, "run_times": {"this_property": ["r²SCAN DFPT Γ-point phonons, permittivity and Born charges with their ground state (16 atoms, 48 k-points, further k-points of its own for the field's response): 39 s on 16 vCPUs (AMD EPYC).", "r²SCAN single point with band energies, 2 runs (16 atoms, 48 k-points): 8 s (bands at 99 k-points) and 9 s (bands at 98 k-points) on 16 vCPUs (AMD EPYC).", "r²SCAN single point with band energies, 6 runs (16 atoms, 48 k-points): from 9 s (bands at 10 k-points) to 12 s (bands at 20 k-points) on 4 vCPUs (AMD EPYC), summing to 63 s.", "Together these used 19 vCPU-minutes."]}}